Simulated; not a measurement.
{"formula": "AcTl3", "space_group": "Pm-3m", "property": "optical response and colour of a metal", "method": {"name": "r²SCAN", "program": "dft", "known_error": "In our tests on 21 metals, its reflectance near 633 nm missed the measured one by 4 percentage points in the median, but by 19 to 28 in copper, TiN and AuAl₂, and in an earlier test by 38 in VN."}, "notes": ["The spectrum is that of independent particles, without local fields or spin–orbit coupling. The free electrons' damping isn't calculated, but taken as 0.1 eV. The transitions between bands are smeared by 0.1 eV, and their lifetimes, which would smooth peaks and dips, are left out.", "A reflectance is a flat surface's at normal incidence, and the colour is that of its mirror reflection in daylight. They and ε are means over polarisations. The film is free-standing and has that mean ε, and the sunlight is AM1.5G. The sphere is far smaller than the wavelength, and a value for a range is a mean over photon energy.", "The lowest plasmon is taken as the first energy at which ε₁ rises through zero with an ε₂ under 2, or under 5 if that zero is sharp. The strongest peak of energy loss can lie far higher. Over 8 eV ε₁ often grazes zero, so the plasmon can be many eV wide, and another zero could have counted. Its energy hasn't been tested against measurement."], "caution": "The crystal's structure or ground state is in some doubt; see the notes after the results.", "structure": {"cell": {"a": 4.985}, "sites": [["Ac", "1a", 0, 0, 0], ["Tl", "3c", 0, 0.5, 0.5]], "relaxed_in": "r²SCAN", "starting_structure": "a calculated one, made by putting other elements into a structure from the Materials Project or the Crystallography Open Database and relaxing it with the learned potential PET-OMat"}, "values": {"unscreened_plasma_energy_of_free_electrons_eV": 5.68, "lowest_plasmon_eV": 10.71, "interband_onset_eV": null, "reflectance_percent": {"450 nm": 72, "550 nm": 73, "633 nm": 74, "650 nm": 75}, "permittivity_at_633_nm": {"ε1": -17, "ε2": 16}, "interband_ε2": {"0.5 eV": 137, "0.75 eV": 62, "1 eV": 44, "1.25 eV": 26, "1.5 eV": 23, "2 eV": 15, "3 eV": 5.4, "5 eV": 5.4}, "plasmonic_quality_−ε1/ε2_at_633_nm": 1.1, "colour_CIELAB": {"L*": 88, "a*": 2, "b*": 1, "C*": 2}, "sunlight_absorbed_by_an_opaque_piece_percent": 24, "daylight_through_a_10_nm_film_percent": 27, "absorption_of_a_small_sphere_in_water_um2_per_um3": {"400 to 700 nm": 17, "700 to 1350 nm": 3.1}, "mean_interband_ε2_from_800_to_2500_nm": 49}, "ground_state": {"method": "r²SCAN", "program": "dft", "energy_above_hull_meV_per_atom": 0, "magnetic_order": "none"}, "notes_on_the_results": {"notes": ["With the transitions between bands, the lowest plasmon lies at 10.71 eV, where the mean ε₁ rises through zero and ε₂, with the free electrons' part, is 0.37.", "Up to 8 eV, the mean ε₂ of the transitions between bands has a local peak of 5.9 at 4.0 eV. It is already over 1 at 0.3 eV, the lowest energy that is looked at, so no onset is given. A clear window, in which it stays under 1 just above the plasmon, is looked for only where the plasmon lies under 5 eV.", "The absorption of a small sphere of it in water has no strong, clear peak between 0.5 and 5 eV, but rises to 97 μm² per μm³ by 5 eV. The sphere's plasmon needs ε₁ near −3.5 and a small ε₂.", "The remaining notes are on the crystal's structure and ground state.", "Learned potentials relaxed some other structures of this formula and put them higher, and DFT didn't calculate them, so one may still be lower."]}, "run_times": {"this_property": ["r²SCAN single point with independent-particle optics (4 atoms, 500 k-points, 46 empty bands, k·p interpolation between the k-points): 2.5 min on 4 vCPUs (Intel Xeon)."]}}